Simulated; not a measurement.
{"formula": "YZn3As3", "space_group": "Ama2", "property": "orbital make-up of the electronic states", "method": {"name": "r²SCAN, with Löwdin's projections of the states", "program": "our DFT code", "known_error": "In our tests on 61 crystals, our DFT code and VASP agreed within 0.05 eV on a centre and 1 point on a share nine times in ten, but another choice of orbitals often changes a share by 10 to 60% of itself, and typically moves a centre by 0.1 eV, or by 0.3 for an early metal's d and 0.7 for a metal's p."}, "notes": ["Our DFT code projects the states on free atoms' orbitals, made orthogonal by Löwdin's method, and our own script averages over energy, so counts and shares are approximate.", "A shell's centre is the mean energy of the middle 80% of its filled states, over all its element's atoms, and its marks are the means around their 10% and 90% points. Its count includes its share of the bonds, so a formally empty shell has one too.", "In our tests against measurement (in arXiv:1505.05245 and arXiv:2007.11150), r²SCAN put the d states of Zn and Cd 1.6 to 3.2 eV too high.", "Energies are from the valence-band top, and states are counted down to −17 eV. A shell may have gaps between its marks, so its centre is a mean and needn't be a level. Weight in a distant band can pull a mark far out, and the centre too.", "The shares of the highest filled and the lowest empty state are means over any states that are degenerate with them. Those within 0.3 eV can differ, since a flatter band nearby can outweigh that state.", "The rest of the states lies in shells that aren't named, such as most elements' outer s, or in no orbital, as between the atoms. Most metals' empty p shells aren't projected on, so their neighbours' counts and shares take in part of that weight.", "The d shell of Y is wide enough to take in part of the neighbours' states, so its weight in the filled states can be too high."], "caution": "The crystal's structure or ground state is in some doubt; see the notes after the results.", "values": {"filled_shells": {"Y 4d": {"electrons_per_atom": 2.0, "centre_eV": null, "lower_mark_eV": null, "upper_mark_eV": -1.7}, "Zn 3d": {"electrons_per_atom": 10.0, "centre_eV": -7.57, "lower_mark_eV": -7.8, "upper_mark_eV": -7.1}, "As 4s": {"electrons_per_atom": 1.7, "centre_eV": -11.37, "lower_mark_eV": -12.1, "upper_mark_eV": -7.2}, "As 4p": {"electrons_per_atom": 4.5, "centre_eV": -3.07, "lower_mark_eV": -6.0, "upper_mark_eV": -1.3}}, "shares_within_0.3_eV_of_the_valence_band_top_percent": {"As 4p": 87, "Zn 3d": 5, "Y 4d": 2, "the rest": 6}, "shares_within_0.3_eV_of_the_conduction_band_bottom_percent": {"Y 4d": 66, "As 4p": 16, "As 4s": 3, "Zn 3d": 1, "the rest": 14}, "shares_of_the_highest_filled_state_percent": {"As 4p": 89, "Zn 3d": 6, "the rest": 5}, "shares_of_the_lowest_empty_state_percent": {"Y 4d": 69, "As 4p": 15, "As 4s": 3, "Zn 3d": 1, "the rest": 12}}, "structure": {"cell": {"a": 20.312, "b": 7.129, "c": 4.104}, "sites": [["Y", "4a", 0, 0, 0], ["Zn", "4b", 0.25, 0.1884, 0.4179], ["Zn", "8c", 0.1291, 0.3323, 0.0047], ["As", "4b", 0.25, 0.3567, 0.9137], ["As", "8c", 0.0845, 0.1663, 0.5015]], "relaxed_in": "r²SCAN", "starting_structure": "a guess, made by putting other elements into another crystal's structure, and relaxing or resizing it with learned potentials"}, "ground_state": {"method": "r²SCAN", "program": "our DFT code", "energy_above_hull_meV_per_atom": 0, "magnetic_order": "none"}, "notes_on_the_results": {"notes": ["Part of Y 4d lies far down, among the s bands, which pull its lower mark down to −10.3 eV, and can pull its centre too, which comes out at −3.79 eV, so neither is given as a value.", "The remaining notes are on the crystal's structure and ground state.", "In r²SCAN, a gap as narrow as this crystal's is often half the real one, or less."]}, "run_times": {"this_property": ["Our DFT code, r²SCAN single point with density of states (14 atoms, 192 k-points, 768-point k-mesh for the density of states): 63 s on 16 vCPUs (AMD EPYC)."]}}